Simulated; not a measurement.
{"formula": "La2SnO5", "space_group": "Pbam", "property": "band gap under pressure", "method": {"name": "r²SCAN, from cells of slightly less and more volume with the shape and atoms relaxed, at 0 K", "program": "dft", "known_error": "In our tests of r²SCAN on nine mostly stiff crystals without moments, the gap's dE/d ln V was on average 1.0 eV from the measured one and its dE/dP 7 meV per GPa, though a soft crystal's error per GPa can be many times that."}, "notes": ["The slopes leave out spin–orbit coupling, which can change them.", "The remaining notes are on the crystal's structure and ground state.", "The gap in r²SCAN is typically 20 to 30% too narrow, by our tests."], "structure": {"cell": {"a": 6.606, "b": 9.72, "c": 3.393}, "sites": [["La", "4g", 0.0582, 0.3322, 0], ["Sn", "2b", 0, 0, 0.5], ["O", "2d", 0, 0.5, 0.5], ["O", "4g", 0.1692, 0.0732, 0], ["O", "4h", 0.1455, 0.8111, 0.5]], "relaxed_in": "r²SCAN", "starting_structure": "a calculated one from the Open Quantum Materials Database"}, "values": {"gap_slope_with_pressure_meV_per_GPa": 20.5, "gap_slope_with_log_volume_eV": -3.21, "least_direct_gap_slope_with_log_volume_eV": -3.35, "hydrostatic_bulk_modulus_GPa": 156}, "ground_state": {"method": "r²SCAN", "program": "dft", "energy_above_hull_meV_per_atom": 80, "band_gap_eV": 2.83, "band_gap_with_spin_orbit_eV": 2.83, "magnetic_order": "none"}, "notes_on_the_results": {"notes": ["With 2% less and more volume (steps of 0.02 in ln V), and the shape and atoms relaxed, the pressure changes by +3.28 and −2.97 GPa, which is a bulk modulus of 156 GPa. Each 1% of volume changes a by 0.52%, b by 0.28% and c by 0.20%.", "The r²SCAN gap changes by +63 meV when squeezed and by −65 meV when stretched, so dE/d ln V is −3.21 eV and dE/dP is 20.5 meV per GPa.", "The least direct gap changes by +66 meV when squeezed and by −68 meV when stretched, so its dE/d ln V is −3.35 eV and its dE/dP is 21.4 meV per GPa."]}, "run_times": {"this_property": ["r²SCAN relaxation in a fixed cell, 8 runs (16 atoms, 180 k-points): from 10 s (3 steps) to 19 s (5 steps) on 16 vCPUs (AMD EPYC), summing to 1.9 min.", "r²SCAN single point with band energies, 3 runs (16 atoms, 48 k-points, bands at 65 k-points): 7 to 9 s each on 16 vCPUs (AMD EPYC), summing to 24 s.", "Together these used 38 vCPU-minutes."]}}